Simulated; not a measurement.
{"formula": "HgGeSe", "space_group": "C2/m", "property": "lattice thermal conductivity", "of": {"temperature_K": 300}, "method": {"name": "harmonic phonons by finite displacements in r²SCAN+rVV10", "program": "Our DFT code for the forces and phonopy 4.13 for the interpolation, with our own scripts for the force constants and sums", "known_error": "In our tests of r²SCAN, 11 of 136 crystals with a measured structure had an imaginary mode, and in 7 crystals whose lowest mode was at 20i to 73i cm⁻¹, VASP's lay within 9 cm⁻¹ of it."}, "notes": ["The electrons are smeared by 0.15 eV, which weakens any anomaly that comes from the Fermi surface.", "In a metal an imaginary mode can depend on the functional: in our test on a compound without moments, one of about 70i cm⁻¹ in r²SCAN was a real 75 in PBEsol.", "The k-points can move a metal's low modes far: in our tests a denser mesh raised one by half in one metal, and made a large imaginary one real in another.", "Wavevectors q are in the reciprocal axes of the conventional cell.", "The values leave out spin–orbit coupling."], "caution": "Some of these results are doubtful; see the notes after them.", "structure": {"cell": {"a": 17.924, "b": 3.582, "c": 5.022, "beta": 87.39}, "sites": [["Hg", "4i", 0.0407, 0, 0.2373], ["Ge", "4i", 0.3288, 0, 0.6037], ["Se", "4i", 0.1851, 0, 0.7471]], "relaxed_in": "r²SCAN+rVV10", "starting_structure": "a calculated one from the Alexandria database"}, "values": {"conductivity_W_per_m_K": null}, "ground_state": {"method": "r²SCAN+rVV10", "program": "our DFT code", "energy_above_hull_meV_per_atom": 131, "magnetic_order": "none"}, "notes_on_the_results": {"notes": ["No conductivity was calculated, since the Boltzmann equation needs every phonon to be real.", "The imaginary modes weren't calculated again with more k-points, although too few can make one where the bands are steep.", "There are imaginary modes at 5 of the 6 wavevectors that were calculated. The lowest calculated mode is 26i cm⁻¹ at q = (1/2, 1/2, 0). It has 92% of its kinetic energy on Hg, and moves the atoms mostly along b. Hg moves furthest. So the crystal, as calculated, would distort at 0 K, unless zero-point motion prevents it. Heat can make such a structure stable, which harmonic phonons can't show.", "The remaining notes are on the crystal's structure and ground state.", "The crystal's relaxation moved far from the starting structure.", "The crystal's strongest bonds, judged by their lengths, formed chains before its relaxation, and now form a three-dimensional network.", "Another structure of this formula, one from Alexandria in space group P2_1/m, lies 59 meV per atom below the crystal."]}, "run_times": {"this_property": ["Our DFT code, r²SCAN+rVV10 single point, 49 runs: from 11 s (6 atoms, 640 k-points) to 1.7 min (12 atoms, 320 k-points) on 16 vCPUs, summing to 45 min.", "phonopy, phonon spectrum and thermal properties from given force constants (6 atoms): 1 s on 4 vCPUs (Intel Xeon).", "phonopy, phonon density of states from given force constants (6 atoms): 1 s on 4 vCPUs (Intel Xeon).", "Together these used 12 vCPU-hours."]}}